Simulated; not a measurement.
{"formula": "Sr3AsN", "space_group": "P2_1/m", "property": "electric field gradients and quadrupole couplings", "method": {"name": "r²SCAN+rVV10", "program": "dft", "known_error": "In our tests on 74 crystals, 83 quadrupole couplings of various elements lay typically 10% from the measured ones, and within 25% four times in five, though small ones can be far off."}, "notes": ["The gradients are for atoms at rest. Vzz is the tensor's principal value of largest size. A coupling is the size of eQVzz/h, for the isotope's tabulated quadrupole moment Q (Stone, IAEA, INDC(NDS)-0833, 2021). A site's number counts its element's sites in the structure's order."], "caution": "The crystal's structure or ground state is in some doubt; see the notes after the results.", "values": {"sites": {"Sr1": {"Vzz_1e21_V_per_m2": -14.0, "asymmetry": 0.74, "isotope": "87Sr", "quadrupole_coupling_size_MHz": 103, "highest_NQR_line_MHz": 16.4}, "Sr2": {"Vzz_1e21_V_per_m2": -8.12, "asymmetry": 0.35, "isotope": "87Sr", "quadrupole_coupling_size_MHz": 59.9, "highest_NQR_line_MHz": 9.88}, "Sr3": {"Vzz_1e21_V_per_m2": -15.1, "asymmetry": 0.14, "isotope": "87Sr", "quadrupole_coupling_size_MHz": 112, "highest_NQR_line_MHz": 18.6}, "As": {"Vzz_1e21_V_per_m2": 5.29, "asymmetry": 0.02, "Vzz_axis": "at 59° to its shortest bond (to Sr)", "isotope": "75As", "quadrupole_coupling_size_MHz": 39.8, "highest_NQR_line_MHz": 19.9}, "N": {"Vzz_1e21_V_per_m2": 2.09, "asymmetry": 0.77, "isotope": "14N", "quadrupole_coupling_size_MHz": 1.03, "highest_NQR_line_MHz": 0.972}}}, "structure": {"cell": {"a": 7.312, "b": 5.266, "c": 8.375, "beta": 104.94}, "sites": [["Sr", "2e", 0.0112, 0.25, 0.1317], ["Sr", "2e", 0.3345, 0.25, 0.8483], ["Sr", "2e", 0.7074, 0.25, 0.6254], ["As", "2e", 0.4816, 0.25, 0.2486], ["N", "2e", 0.0044, 0.25, 0.8349]], "relaxed_in": "r²SCAN+rVV10", "starting_structure": "a calculated one from the Alexandria database"}, "ground_state": {"method": "r²SCAN+rVV10", "program": "dft", "energy_above_hull_meV_per_atom": 130, "magnetic_order": "none"}, "notes_on_the_results": {"notes": ["By Löwdin's projections, As's p orbital along the axis of Vzz holds 1.34 electrons, and the two across it 1.39 each on average. These counts move charge from anions to cations, so they compare only between sites with like neighbours, and to about 0.03 electron. In our tests an imbalance of under 0.2 electron followed the gradient poorly.", "The remaining notes are on the crystal's structure and ground state.", "The crystal lies 130 meV per atom above another structure of this formula, one built by analogy with a form of Ca₃AsN, in space group Pnma.", "At its size, the gap in r²SCAN+rVV10 is typically 20 to 40% too narrow, by our tests, and can be under half the real one."]}, "run_times": {"this_property": ["r²SCAN+rVV10 single point with electric field gradients (10 atoms, 120 k-points): 36 s on 4 vCPUs (Intel Xeon).", "r²SCAN+rVV10 single point (10 atoms, 120 k-points): 46 s on 4 vCPUs (Intel Xeon).", "Together these used 5.5 vCPU-minutes."]}}